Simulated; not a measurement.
{"formula": "Cu", "space_group": "Fm-3m", "property": "relaxed structure and ground state", "method": {"name": "r²SCAN+rVV10", "program": "dft", "in_general": "The crystal is relaxed with density functional theory in a plane-wave PAW code, using r²SCAN+rVV10, with spin. That is r²SCAN, a meta-GGA functional, with the nonlocal rVV10 term for dispersion forces. DFT starts from a learned potential's guess (PET-MAD or PET-OMat) where that lies near the starting structure, and from the starting structure too where the guess goes far. A few collinear magnetic orders are tried wherever a moment survives, and the relaxation keeps the starting symmetry unless such an order lowers it. All this is at 0 K, for perfectly ordered crystals, without zero-point energy, spin–orbit coupling or a Hubbard U."}, "values": {"volume_Å3_per_atom": 11.29, "density_g_per_cm3": 9.35, "formation_energy_eV_per_atom": 0.0, "cohesive_energy_eV_per_atom": 4.13, "band_gap_eV": 0.0, "magnetic_order": "none"}, "structure": {"cell": {"a": 3.561}, "sites": [["Cu", "4a", 0, 0, 0]], "relaxed_in": "r²SCAN+rVV10", "starting_structure": "a measured one from the Crystallography Open Database", "before_relaxation": {"space_group": "Fm-3m", "cell": {"a": 3.613}, "sites": [["Cu", "4a", 0, 0, 0]]}}, "measured": ["Measured at 293 K: a = 3.613 Å (Suh et al., Journal of Materials Science, 1988; COD 9013014). The relaxed volume is 4.3% smaller."], "notes_on_the_results": {"notes": ["Relaxed Cu: space group Fm-3m, 1 atom in the primitive cell, 11.29 Å³ per atom, 9.35 g/cm³", "Neighbours: Cu has 12 Cu at 2.52 Å [cuboctahedron].", "Formation energy: 0.000 eV per atom, from fcc Cu (space group Fm-3m).", "Magnetism: no moments. No lower state came from starting with parallel spins.", "Band gap (r²SCAN+rVV10): none, so it is a metal. The density of states at the Fermi level, averaged over about 0.1 eV, is 0.28 per eV per atom."]}, "run_times": {"this_calculation": ["r²SCAN+rVV10 single point, 3 runs (1 atom): from 1 s (17×17×17 k-mesh, light settings) to 2 s (17×17×17 k-mesh, spin-polarised, light settings) on 4 vCPUs (AMD EPYC), summing to 5 s.", "r²SCAN+rVV10 relaxation, 2 runs (1 atom): 5 s (20×20×20 k-mesh, 5 steps) and 6 s (26×26×26 k-mesh, 4 steps) on 4 vCPUs (AMD EPYC).", "r²SCAN+rVV10 single point with band energies (1 atom, 16×16×16 k-mesh, bands at 515 k-points): 2 s on 4 vCPUs (AMD EPYC).", "Together these used 72 vCPU-seconds."]}}